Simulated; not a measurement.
{"formula": "V2GaSn2", "space_group": "Cmce", "property": "orbital make-up of the electronic states", "method": {"name": "r²SCAN, with Löwdin's projections of the states", "program": "our DFT code", "known_error": "In our tests on 61 crystals, our DFT code and VASP agreed within 0.05 eV on a centre and 1 point on a share nine times in ten, but another choice of orbitals often changes a share by 10 to 60% of itself, and typically moves a centre by 0.1 eV, or by 0.3 for an early metal's d and 0.7 for a metal's p."}, "notes": ["Our DFT code projects the states on free atoms' orbitals, made orthogonal by Löwdin's method, and our own script averages over energy, so counts and shares are approximate.", "A shell's centre is the mean energy of the middle 80% of its filled states, over all its element's atoms, and its marks are the means around their 10% and 90% points. Its count includes its share of the bonds, so a formally empty shell has one too.", "Energies are from the Fermi level, and states are counted down to −17 eV. A shell may have gaps between its marks, so its centre is a mean and needn't be a level. Weight in a distant band can pull a mark far out, and the centre too.", "Densities of states are of both spins, and are converged to about 5%, except beside narrow peaks and in dips. Those at the Fermi level are averaged over about 0.1 eV, so beside a steep edge they take in its tail.", "The rest of the states lies in shells that aren't named, such as most elements' outer s, or in no orbital, as between the atoms. Most metals' empty p shells aren't projected on, so their neighbours' counts and shares take in part of that weight.", "These states are calculated without spin–orbit coupling, which would split Sn 5p.", "The remaining notes are on the crystal's structure and ground state.", "r²SCAN puts grey tin, the reference for Sn, about 0.1 eV per atom too far below white tin, the metal (against the real difference in Mehl et al., arXiv:2010.07168). So a metal's formation energy can be about 0.1 eV too high for each Sn atom, as our fit to measured intermetallics also finds, with a wide scatter. That changes its energy above the hull only where elemental Sn is a competing phase."], "caution": "The crystal's structure or ground state is in some doubt; see the notes after the results.", "values": {"filled_shells": {"V 3d": {"electrons_per_atom": 4.0, "centre_eV": -1.74, "lower_mark_eV": -4.2, "upper_mark_eV": -0.5}, "Ga 4s": {"electrons_per_atom": 1.2, "centre_eV": -6.8, "lower_mark_eV": -10.1, "upper_mark_eV": -2.9}, "Ga 4p": {"electrons_per_atom": 2.2, "centre_eV": -3.98, "lower_mark_eV": -8.9, "upper_mark_eV": -1.3}, "Sn 5s": {"electrons_per_atom": 1.4, "centre_eV": -7.59, "lower_mark_eV": -10.5, "upper_mark_eV": -3.3}, "Sn 5p": {"electrons_per_atom": 2.7, "centre_eV": -3.52, "lower_mark_eV": -8.2, "upper_mark_eV": -1.1}}, "states_at_the_fermi_level_per_eV_per_atom": 0.3, "mean_states_per_eV_per_atom_in_ranges_from_the_fermi_level": {"−1.5 to 0 eV": 0.69, "−0.3 to 0 eV": 0.36, "0 to 0.3 eV": 0.47, "0 to 1.5 eV": 0.87}, "shares_at_the_fermi_level_percent": {"V 3d": 75, "Sn 5p": 15, "Ga 4p": 3, "Sn 5s": 2, "Ga 4s": 1, "the rest": 3}, "states_at_the_fermi_level_per_eV_per_atom_of_its_element": {"V 3d": 0.57, "Ga 4s": 0.019, "Ga 4p": 0.047, "Sn 5s": 0.019, "Sn 5p": 0.11}}, "structure": {"cell": {"a": 5.613, "b": 18.791, "c": 6.761}, "sites": [["V", "8e", 0.25, 0.1586, 0.25], ["V", "8f", 0, 0.0747, 0.5249], ["Ga", "8e", 0.25, 0.0158, 0.25], ["Sn", "8f", 0, 0.1102, 0.9224], ["Sn", "8f", 0, 0.2221, 0.5746]], "relaxed_in": "r²SCAN", "starting_structure": "a measured one from the Crystallography Open Database"}, "ground_state": {"method": "r²SCAN", "program": "our DFT code", "energy_above_hull_meV_per_atom": 31, "magnetic_order": "antiferromagnetic"}, "notes_on_the_results": {"notes": ["Within 1.5 eV of the Fermi level the density of states, per eV and atom and averaged over about 0.1 eV, is highest (1.34) at +1.45 eV. Within 1.5 eV of the Fermi level it is lowest (0.30) at the Fermi level.", "The remaining notes are on the crystal's structure and ground state.", "Only some starts reach its moments, and DFT often gives such a metal moments that the real one lacks, so this one's may not be real."]}, "run_times": {"this_property": ["Our DFT code, r²SCAN single point with density of states (20 atoms, 294 k-points, 1,440-point k-mesh for the density of states, spin-polarised): 10 min on 16 vCPUs (AMD EPYC)."]}}